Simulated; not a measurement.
{"formula": "MgNiGa2", "space_group": "Cmcm", "property": "optical response and colour of a metal", "method": {"name": "r²SCAN", "program": "dft", "known_error": "In our tests on 21 metals, its reflectance near 633 nm missed the measured one by 4 percentage points in the median, but by 19 to 28 in copper, TiN and AuAl₂, and in an earlier test by 38 in VN."}, "notes": ["The spectrum is that of independent particles, without local fields or spin–orbit coupling. The free electrons' damping isn't calculated, but taken as 0.1 eV. The transitions between bands are smeared by 0.1 eV, and their lifetimes, which would smooth peaks and dips, are left out.", "A reflectance is a flat surface's at normal incidence, and the colour is that of its mirror reflection in daylight. They and ε are means over polarisations. The film is free-standing and has that mean ε, and the sunlight is AM1.5G. The sphere is far smaller than the wavelength, and a value for a range is a mean over photon energy. The dip is the lowest clear local minimum from 390 to 750 nm, and its place is only rough.", "The lowest plasmon is taken as the first energy at which ε₁ rises through zero with an ε₂ under 2, or under 5 if that zero is sharp. The strongest peak of energy loss can lie far higher. Over 8 eV ε₁ often grazes zero, so the plasmon can be many eV wide, and another zero could have counted. Its energy hasn't been tested against measurement."], "structure": {"cell": {"a": 3.886, "b": 9.1, "c": 6.897}, "sites": [["Mg", "4c", 0, 0.0661, 0.25], ["Ni", "4c", 0, 0.7818, 0.25], ["Ga", "8f", 0, 0.3545, 0.0544]], "relaxed_in": "r²SCAN", "starting_structure": "a calculated one from the Alexandria database"}, "values": {"unscreened_plasma_energy_of_free_electrons_eV": 6.01, "least_unscreened_plasma_energy_over_polarisations_eV": 4.58, "polarisation_of_plasmon_and_onset": "along c", "lowest_plasmon_eV": 14.58, "interband_onset_eV": null, "reflectance_percent": {"450 nm": 52, "550 nm": 53, "633 nm": 53, "650 nm": 55}, "permittivity_at_633_nm": {"ε1": 0.48, "ε2": 16}, "dip_in_reflectance": {"wavelength_nm": 480, "reflectance_percent": 51}, "interband_ε2": {"0.5 eV": 51, "0.75 eV": 42, "1 eV": 30, "1.25 eV": 24, "1.5 eV": 17, "2 eV": 16, "3 eV": 20, "5 eV": 7.3}, "colour_CIELAB": {"L*": 78, "a*": 1, "b*": 0, "C*": 1}, "sunlight_absorbed_by_an_opaque_piece_percent": 35, "daylight_through_a_10_nm_film_percent": 24, "width_of_hyperbolic_range_eV": 0.0, "absorption_of_a_small_sphere_in_water_um2_per_um3": {"400 to 700 nm": 14, "700 to 1350 nm": 4.8}, "mean_interband_ε2_from_800_to_2500_nm": 32}, "ground_state": {"method": "r²SCAN", "program": "dft", "energy_above_hull_meV_per_atom": 0, "magnetic_order": "none"}, "notes_on_the_results": {"notes": ["The free electrons' plasma energy is 6.01 eV (6.5 along a, 4.6 along b and 6.7 along c). The plasmon is given for light polarised along c, where the crystal conducts best. That polarisation's ε₁ first rises through zero at 2.56 eV, but with an ε₂ of 14 that is too damped to count as a plasmon. The lowest zero that is sharp, or has little loss, is the plasmon at 14.58 eV.", "Up to 8 eV, the mean ε₂ of the transitions between bands has a local peak of 20 at 3.0 eV. For light polarised along c, the ε₂ of the transitions between bands is already over 1 at 0.3 eV, the lowest energy that is looked at, so no onset is given. A clear window, in which it stays under 1 just above the plasmon, is looked for only where the plasmon lies under 5 eV.", "At 633 nm, by axis, ε is −1.4 + 12i along a, 10 + 24i along b and −7.2 + 12i along c. Depending on the polarisation, it reflects 47% along a, 52% along b and 61% along c, a contrast of 13 points by the unrounded values.", "The absorption of a small sphere of it in water has no strong, clear peak between 0.5 and 5 eV, but rises to 68 μm² per μm³ by 5 eV. The sphere's plasmon needs ε₁ near −3.5 and a small ε₂.", "From 1.46 eV to 3.10 eV, ε₁ is negative for one polarisation and positive for another. But to count as hyperbolic it has to be larger in size than ε₂ in both, and no such range is 0.05 eV wide. Within that stretch it comes nearest at 1.92 eV, where ε is −2.3 + 11i along a, 9.6 + 22i along b and −8.3 + 12i along c."]}, "run_times": {"this_property": ["r²SCAN single point with independent-particle optics (8 atoms, 540 k-points, 48 empty bands, k·p interpolation between the k-points): 16 min on 4 vCPUs (AMD EPYC)."]}}